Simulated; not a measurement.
{"formula": "GaAl3P4", "space_group": "P-43m", "property": "point defect", "of": {"defect": "Si on Ga's site"}, "method": {"name": "r²SCAN supercell at one k-point, searched from several starting structures in PBEsol, corrected for its size, and set against HSE06's band edges, with the energies of the states that are stable or nearly so from a larger supercell of 96 atoms", "program": "VASP 6.6.1, with our DFT code for the band edges and the permittivity, and pydefect 0.10.1 for the correction", "known_error": "Twenty donors' levels were 0.15 eV from measured ones on average, but the seven deeper than 0.1 eV were 0.4 off and the worst 1.4; formation energies were 0.5 eV off for Schottky and Frenkel pairs, nearly all in halides, and a like calculation of neutral oxygen vacancies was 0.8 eV off; those tests had no larger supercell."}, "notes": ["Charges from +1 to −1 were calculated, in a supercell of 48 atoms whose images lie 9.5 Å apart. There, at one mean-value k-point, away from Γ, VASP relaxed nine defect structures with PBEsol, and then, with r²SCAN, the best at each charge that the defect held. A relaxation stops, often at its first step in the second functional, once it is predicted to gain under 4 meV more in the first or 8 meV in the second, and that gain is counted. One that runs out of steps may have up to 50 meV left. The size correction (after Kumagai and Oba) uses a static permittivity of 10.0.", "A DX centre isn't ruled out, since the search has missed that deep state of charge −1 in other such donors. Only the nearest neighbours are listed, so longer bonds may be left out.", "The remaining notes are on the crystal's structure and ground state.", "The gap in r²SCAN is typically 20 to 30% too narrow, by our tests."], "structure": {"cell": {"a": 5.474}, "sites": [["Ga", "1a", 0, 0, 0], ["Al", "3c", 0, 0.5, 0.5], ["P", "4e", 0.2502, 0.2502, 0.2502]], "relaxed_in": "r²SCAN", "starting_structure": "an ordered model of a disordered alloy, made by putting other elements into a structure from the Materials Project or the Crystallography Open Database and relaxing it with the learned potential PET-OMat"}, "values": {"host_band_gap_eV": 2.31, "stable_charges": [1, 0], "transition_levels": [{"charges": "+1/0", "above_valence_band_eV": 2.15, "below_conduction_band_eV": 0.16, "kind": "shallow donor"}], "formation_energy_with_fermi_level_at_valence_band_top_eV": {"+1": -1.2, "0": 0.96, "-1": 3.83}, "formation_energy_with_fermi_level_in_mid_gap_eV": -0.04, "growth_for_these_energies": {"favours_the_defect": "most", "chemical_potentials_from_elements_at_0_K_eV": {"Si": 0.0, "Ga": -0.69}, "in_equilibrium_with": ["solid AlP from the Materials Project", "solid SiP from the Materials Project"]}}, "ground_state": {"method": "r²SCAN", "program": "our DFT code", "energy_above_hull_meV_per_atom": 3, "magnetic_order": "none"}, "notes_on_the_results": {"notes": ["Aligned by the mean electrostatic potential, HSE06's valence-band top lies 0.30 eV below r²SCAN's, and its conduction-band bottom 0.07 eV above r²SCAN's, whose gap is 1.94 eV with the supercell's settings. Unless it is said below, a deep level stays put while those edges move, so its depth changes by that edge's shift.", "With r²SCAN, VASP also relaxed the states that are stable or nearly so in a larger supercell, of 96 atoms whose images lie 13.4 Å apart, and corrected them likewise. That changed their energies by +0.01 eV at +1. The results include those changes, while the structures and any other state's energy are the first cell's. Counting from the valence-band top, the first cell alone gave (+1/0) shallow, about 0.16 eV from the conduction-band bottom by a hydrogen-like model.", "The level (+1/0) is shallow: no deeper state of its electron was found by a search that began in PBEsol, and a hydrogen-like model with a calculated band mass of 1.2 free-electron masses binds it by roughly 0.16 eV. No negative state was found to be stable in the gap (though the crossing (+1/−1) lies only 0.20 eV inside the conduction band).", "At a charge of +1, it has 4 P at 2.28 Å, where Ga had 4 P at 2.37 Å.", "At a charge of −1 it or the atoms near it can rearrange, but the best such structure that was found misses being stable by 0.56 eV where it comes nearest: it has 3 P at 2.29 Å, where Ga had 4 P at 2.37 Å, and lies 1.2 Å off the site.", "These energies put the crystal 3 meV per atom above its competing phases of other formulas, which is within the functional's error, so it is taken as level with them, which narrows the chemical potentials' range or fixes them.", "With the Fermi level less than 1.20 eV above the valence-band top its energy is below zero, so it would form until it had pushed the Fermi level back."]}, "run_times": {"this_property": ["Our DFT code, r²SCAN single point (8 atoms, 54 k-points): 3 s on 4 vCPUs (AMD EPYC 9R45).", "Our DFT code, HSE06 single point with band energies (8 atoms, 54 k-points, bands at 1 k-point): 11 s on 16 vCPUs (AMD EPYC).", "Our DFT code, r²SCAN single point with band energies (8 atoms, 108 k-points, bands at 4 k-points): 4 s on 4 vCPUs (AMD EPYC).", "Our DFT code, r²SCAN DFPT Γ-point phonons, permittivity and Born charges with their ground state (8 atoms, 5×5×5 k-mesh, 5×5×5 k-mesh for the density and further k-points of its own for the field's response): 39 s on 4 vCPUs (Intel Xeon 6975P-C).", "pydefect, finite-size charge corrections, 9 runs: 2 s each on 4 vCPUs (AMD EPYC), summing to 18 s.", "Its runs, timed or not, include those on the perfect crystal, and any on an element, but not those behind its hull of competing phases."]}}